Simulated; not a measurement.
{"film": "amorphous In–Ga oxide (In:Ga = 2:1)", "defect": "an added water molecule", "series": "Water molecules in amorphous In–Ga oxide (In:Ga = 2:1), from site to site", "method": "Plane-wave PAW DFT in our DFT code, at the one k-point (¼, ¼, ¼) and at the film's own fixed lattice. r²SCAN found the structures, with the middle of a smooth cutoff at 330 eV in the searches and then at 540 eV. HSE06, DD-PBE0 and HISS are single points at those structures, at 510 eV. DD-PBE0 has 1/ε∞ = 0.259 of exact exchange, by the film's calculated ε∞, and HISS is a double range-separated hybrid. An even number of electrons was relaxed without spin, and then tested for a lower magnetic state in r²SCAN, but not in the hybrids. \"HSE06, relaxed\" is no single point, but has each structure converged again in HSE06. At each charge DFT relaxed starting structures about the site. Where a first round of those gave a form of the wanted sort, with an even number of electrons, a learned potential proposed more. The lowest form of that sort was taken, which needn't be the lowest in the cell. Where hops were searched, it then settled, step by step, into any lower minimum that it reaches with its charge kept, either over less than 0.2 eV or, if that minimum is no hop away, by a way no higher than its lowest hop. The film wasn't annealed about it. Only the neutral molecule was searched, whole or split into two hydroxyls. For those, each H in turn was also tried on every O within 6 Å of the chosen one, so they needn't be neighbours. The first starts lay within about 3.5 Å of the chosen O, and were followed wherever they relaxed to. No dispersion correction was added, which would lower a molecule's energy in the film. Its turning and rattling are treated as harmonic vibrations, which is crude in a wide void. A formation energy counts from the free molecule at rest. The edges are from a 2×2×2 mesh through Γ. Electrons that spread over more than a quarter of the atoms are the band's, and give no value. Atoms' charges and spins, lengths and harmonic wavenumbers are r²SCAN's, the last with all but the defect's own atoms held. A free energy adds the ideal gases, those atoms' modes and an O₂'s spin states, less the chosen O's three modes for each O of the film that those atoms include or replace, and no other change in the film's vibrations or edges. To see whether the glass itself had relaxed, each of r²SCAN's forms was undone and relaxed, which can miss a gain. A form one hop away wasn't, and may include one. It's the end of a hop that was recorded, and others may end lower. In, Ga and Zn count as bonded to O, F or N within 2.65, 2.35 and 2.5 Å, and to Cl within 0.35 more. Two anions are bonded within 2.1 Å, or 2.3 with Cl. A metal's count of O leaves out an added O₂. Its bond to O is broken or made if it passes that length by 0.15 Å on both sides. Coordinates are in Å from the middle of the defect's anions, or from the O that has most of a lone hole, as are a form's distances to the chosen site and to other forms. The film's change leaves out any atom that is added or taken out, with its bonds.", "film's_making": "The film is modelled by 8 cubic, periodic and stoichiometric cells of 180 atoms, with no surface and no hydrogen of their own. A learned potential cooled each from a melt, at 10 K/ps from 1,900 to 700 K, at no pressure. r²SCAN relaxed the cells to zero pressure, though a cube keeps a shear stress of about 1 GPa, and aged them: it put a vacancy (neutral, and +2) or a proton at each O, or a hydride beside each metal atom, relaxed, undid that and relaxed again, and kept any form that was over 0.04 eV lower with no O–O or metal–metal bond. A wider search can still find lower ones. A sputtered or ALD film isn't made so, and its structure may differ.", "known_errors": "At 30 sites of ten such defects in three compositions, r²SCAN's search was repeated with up to twice the starts and other random shakes. Of their 55 forms, 51 kept their energy within 0.05 eV. The other four differed by 0.3 to 0.5 eV (20 to 35% of r²SCAN's mean gap), two each way, so a search can miss a lower form. In cells four times as large, relaxed again in r²SCAN at the lower cutoff and with no new search, 55 formation energies moved by 0.13 eV, and 39 levels by 0.12 (root mean squares; both about 9% of that gap). Those of charged added O, of two holes and of two trapped electrons moved by up to 0.5. At the same structures, 16 r²SCAN levels differed in VASP by 0.04 eV, and 47 formation energies by 0.08 (root mean squares; 3 and 6% of that gap).", "lab_check": "No energy or level of this defect in an amorphous film was compared with a measurement, so those and their trends with composition are unchecked. In crystals, the enthalpies of making Zn(OH)₂, GaOOH and In(OH)₃ from their metals' oxides and water vapour were compared with measured ones, at 298 K and with r²SCAN's harmonic modes. HSE06's were 20% off (0.14 eV for each H₂O; a root mean square), within our bar of 0.2 eV, DD-PBE0's 19%, HISS's 18% and r²SCAN's 6%. HSE06's changes between metals were off by 97% of the measured changes (0.2 eV), which misses our bar of 50%, mostly as it binds GaOOH's water too weakly. The other hybrids' were about as far off, and r²SCAN's by 25%.", "cell": {"atoms": "In48 Ga24 O108", "side_Å": 13.28, "film's_density_g/cm³": 6.44}, "site": "cell 6, site 177, an O that was chosen beside its cell's widest void", "cell's_gap_eV": {"r²SCAN": 1.55, "HSE06": 2.56, "DD-PBE0": 3.34, "HISS": 3.52, "HSE06, relaxed": 2.62}, "charges": [{"charge": "0", "starting_structures": "173", "it_is": "two hydroxyls", "its_anions": [{"atom": "O", "its_metals_(and_how_many_O_each_has)": "Ga at 1.88 Å (4 O), Ga at 1.98 Å (5 O)", "Bader_charge_e": -1.3}, {"atom": "O", "its_metals_(and_how_many_O_each_has)": "In at 2.14 Å (5 O), In at 2.20 Å (6 O)", "Bader_charge_e": -1.26}], "hydrogen": [{"nearest_O_Å": 0.993, "next_O_Å": 1.77, "between_those_O_Å": 2.75, "nearest_O's_metals": "Ga at 1.88 Å (4 O), Ga at 1.98 Å (5 O)", "other_H_Å": 7.962, "Bader_charge_e": 0.63}, {"nearest_O_Å": 0.988, "next_O_Å": 1.75, "between_those_O_Å": 2.71, "nearest_O's_metals": "In at 2.14 Å (5 O), In at 2.20 Å (6 O)", "other_H_Å": 7.962, "Bader_charge_e": 0.62}], "from_the_chosen_site_Å": 2.97, "film's_change": {"furthest_move": "O by 1.69 Å", "move_over_0.5_Å": "3 O", "bonds_broken": "2 In–O and 1 Ga–O", "bonds_made": "2 In–O and 4 Ga–O"}, "atoms_within_3.5_Å_xyz": "In -0.33 -0.08 -0.71; O 1.02 1.55 -0.48; O -0.58 -1.83 0.48; O -1.89 1.05 0.03; O 1.46 -1.14 -1.54; O -0.47 0.15 -2.77; O -0.02 0.81 2.77; Ga 2.65 0.88 -1.08; In -1.60 1.96 1.84; In 1.06 -2.96 -0.70; Ga 0.33 3.32 -0.66; Ga 0.00 -2.55 2.33", "its_own_atoms'_wavenumbers_cm⁻¹": [3283, 3177, 1221, 1089, 847, 820, 547, 422, 396, 353, 293, 226], "formation_energy_eV": {"r²SCAN": -1.6, "HSE06": -1.32, "DD-PBE0": -1.34, "HISS": -1.42, "HSE06, relaxed": -1.32}, "to_add_for_a_free_energy_eV": {"against": "0.01 bar of H₂O", "100 °C": 0.85}, "lowest_form_of_the_other_sort": {"it_is": "a whole molecule", "its_anions": [{"atom": "O", "its_metals_(and_how_many_O_each_has)": "In at 2.37 Å (6 O), In at 2.44 Å (5 O)", "Bader_charge_e": -1.32}], "hydrogen": [{"nearest_O_Å": 1.017, "next_O_Å": 1.57, "between_those_O_Å": 2.57, "nearest_O's_metals": "In at 2.37 Å (6 O), In at 2.44 Å (5 O)", "other_H_Å": 1.715, "Bader_charge_e": 0.65}, {"nearest_O_Å": 1.013, "next_O_Å": 1.63, "between_those_O_Å": 2.6, "nearest_O's_metals": "In at 2.37 Å (6 O), In at 2.44 Å (5 O)", "other_H_Å": 1.715, "Bader_charge_e": 0.66}], "from_the_chosen_site_Å": 2.94, "film's_change": {"furthest_move": "O by 1.62 Å", "move_over_0.5_Å": "3 O", "bonds_broken": "2 In–O", "bonds_made": "2 In–O and 2 Ga–O"}, "its_own_atoms'_wavenumbers_cm⁻¹": [2830, 2709, 1465, 1098, 986, 837, 344, 212, 206], "formation_energy_eV": {"r²SCAN": -1.43, "HSE06": -1.17, "DD-PBE0": -1.19, "HISS": -1.29, "HSE06, relaxed": -1.2}, "to_add_for_a_free_energy_eV": {"against": "0.01 bar of H₂O", "100 °C": 0.81}}}], "two_hydroxyls_over_the_whole_molecule_eV": {"r²SCAN": -0.17, "HSE06": -0.15, "DD-PBE0": -0.15, "HISS": -0.13, "HSE06, relaxed": -0.12}, "note_on_the_runs": "A run of rough relaxations has up to four, with the time of all and the steps of the longest.", "run_times": ["rough r²SCAN relaxations of a search, in our DFT code, 48 runs (180 to 183 atoms): 325 to 2,439 s each on 4 vCPUs (AMD EPYC, Intel Xeon).", "relaxations with a learned potential, and not DFT (183 atoms): 8 s on one shared H100.", "r²SCAN relaxation and single point, in our DFT code, 5 runs (180 to 183 atoms): 166 to 453 s each on 8 vCPUs (AMD EPYC, Intel Xeon).", "single points in HSE06, DD-PBE0, HISS, with the search for lower states, in our DFT code, 2 runs (183 atoms): 42 to 44 s each on one H100.", "HSE06 relaxation and single point, in our DFT code, 2 runs (183 atoms): 25 to 26 s each on one H100.", "r²SCAN force constants by finite differences, in our DFT code, 3 runs (180 to 183 atoms): 215 to 1,680 s each on 8 vCPUs (AMD EPYC, Intel Xeon).", "the molecule H₂O in each method, with its modes, in our DFT code (3 atoms): 230 s on 8 vCPUs (AMD EPYC).", "rough r²SCAN relaxations of a search, in our DFT code (180 atoms): 60 s on 8 vCPUs (AMD EPYC).", "single points in HSE06, DD-PBE0, HISS, with the search for lower states, in our DFT code (180 atoms): 38 s on one H200.", "HSE06 relaxation and single point, in our DFT code (180 atoms): 20 s on one H200.", "single points in r²SCAN, HSE06, DD-PBE0, HISS, with the search for lower states, in our DFT code (180 atoms): 132 s on one H200.", "single points in HSE06, with the search for lower states, in our DFT code (180 atoms): 38 s on one H200."]}